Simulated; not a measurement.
{"formula": "RbYbZrF7", "space_group": "Cmcm", "property": "orbital make-up of the electronic states", "method": {"name": "r²SCAN, with Löwdin's projections of the states", "program": "our DFT code", "known_error": "In our tests on 61 crystals, our DFT code and VASP agreed within 0.05 eV on a centre and 1 point on a share nine times in ten, but another choice of orbitals often changes a share by 10 to 60% of itself, and typically moves a centre by 0.1 eV, or by 0.3 for an early metal's d and 0.7 for a metal's p."}, "notes": ["Our DFT code projects the states on free atoms' orbitals, made orthogonal by Löwdin's method, and our own script averages over energy, so counts and shares are approximate.", "A shell's centre is the mean energy of the middle 80% of its filled states, over all its element's atoms, and its marks are the means around their 10% and 90% points. Its count includes its share of the bonds, so a formally empty shell has one too.", "What a shell has below the lowest energy that is counted, as in the 2s bands of N, O and F, is left out, so its count can be short.", "Energies are from the valence-band top, and states are counted down to −12 eV, or −17 for Rb 4p. A shell may have gaps between its marks, so its centre is a mean and needn't be a level. Weight in a distant band can pull a mark far out, and the centre too.", "The shares of the highest filled and the lowest empty state are means over any states that are degenerate with them. Those within 0.3 eV can differ, since a flatter band nearby can outweigh that state.", "The rest of the states lies in shells that aren't named, such as most elements' outer s, or in no orbital, as between the atoms. Most metals' empty p shells aren't projected on, so their neighbours' counts and shares take in part of that weight.", "The d shell of Yb is wide enough to take in part of the neighbours' states, so its weight in the filled states can be too high.", "These states are calculated without spin–orbit coupling, which would split Rb 4p and Yb 4f, and could mix or swap the make-up of the band edges.", "The remaining notes are on the crystal's structure and ground state.", "r²SCAN binds trivalent Yb too weakly, by about 0.6 eV for each Yb atom beyond its usual error, and divalent YbCl₂ by 0.4, in our tests against measurement.", "r²SCAN puts ytterbium's filled 4f states too high, so the real gap may be much wider than r²SCAN's.", "With spin–orbit coupling a gap in r²SCAN is usually too narrow, so it needn't be nearer the real one than the gap without."], "values": {"filled_shells": {"Rb 4p": {"electrons_per_atom": 6.0, "centre_eV": -13.66, "lower_mark_eV": -13.7, "upper_mark_eV": -13.5}, "Yb 5d": {"electrons_per_atom": 0.7, "centre_eV": -8.93, "lower_mark_eV": -9.9, "upper_mark_eV": -7.7}, "Yb 4f": {"electrons_per_atom": 13.8, "centre_eV": -0.16, "lower_mark_eV": -0.3, "upper_mark_eV": 0.0}, "Zr 4d": {"electrons_per_atom": 1.5, "centre_eV": -9.4, "lower_mark_eV": -10.2, "upper_mark_eV": -4.6}, "F 2p": {"electrons_per_atom": 5.6, "centre_eV": -8.43, "lower_mark_eV": -9.7, "upper_mark_eV": -7.3}}, "shares_within_0.3_eV_of_the_valence_band_top_percent": {"Yb 4f": 98, "Zr 4d": 1}, "shares_within_0.3_eV_of_the_conduction_band_bottom_percent": {"Zr 4d": 80, "F 2p": 12, "Yb 4f": 4, "Yb 5d": 1, "the rest": 2}, "shares_of_the_highest_filled_state_percent": {"Yb 4f": 99, "F 2p": 1}, "shares_of_the_lowest_empty_state_percent": {"Zr 4d": 82, "F 2p": 9, "Yb 5d": 7, "Yb 4f": 1, "the rest": 1}}, "structure": {"cell": {"a": 6.958, "b": 11.166, "c": 8.582}, "sites": [["Rb", "4a", 0, 0, 0], ["Yb", "4c", 0, 0.3114, 0.25], ["Zr", "4c", 0, 0.6981, 0.25], ["F", "4c", 0, 0.514, 0.25], ["F", "8f", 0, 0.2903, 0.5128], ["F", "8g", 0.1751, 0.8534, 0.25], ["F", "8g", 0.2082, 0.1454, 0.25]], "relaxed_in": "r²SCAN", "starting_structure": "a guess, made by putting other elements into another crystal's structure, and relaxing or resizing it with learned potentials"}, "ground_state": {"method": "r²SCAN", "program": "our DFT code", "energy_above_hull_meV_per_atom": 1, "magnetic_order": "none"}, "notes_on_the_results": {"notes": ["The highest energy at which Rb 4p holds most of the states is −13.45 eV, and the next band begins 2.85 eV above that.", "The remaining notes are on the crystal's structure and ground state.", "The ground state's energy and bands, with and without spin–orbit coupling, are from runs with 0.005 eV of smearing, since a wider one can hold a slight gap open. Its structure was relaxed with 0.05 eV, which the run for this record's own values had too."]}, "run_times": {"this_property": ["Our DFT code, r²SCAN single point with density of states (20 atoms, 100 k-points, 700-point k-mesh for the density of states): 21 s on 16 vCPUs (AMD EPYC)."]}}